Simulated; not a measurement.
{"formula": "Hf3Ti2Al", "space_group": "Cmmm", "property": "magnetic ground state among collinear orders", "method": {"name": "r²SCAN", "program": "dft", "known_error": "On metals with no moment on V to Ni or in an f shell in our tests, it told rightly whether a magnet has a net moment or is an antiferromagnet in 4 of 7, gave moments to 7 of 18 that have no magnetic order, and made weak magnets' moments several times too large. Its competing phases and elements may have used any of our builds. Put on one zero, their energies agreed within 0.13 meV per atom in nine of ten, but about one magnetic run in fifty ended in another state."}, "notes": ["The moments are spins alone, and a site's is that within a sphere whose radius is about 0.4 of its atom's shortest bond.", "The values with spin–orbit coupling rest on a further run, with no atom moved and the spins started along c. All the others leave it out.", "r²SCAN can give a metal moments that are too large, or that the real one lacks, and can choose the wrong order."], "caution": "Some of these results are doubtful; see the notes after them.", "structure": {"cell": {"a": 4.451, "b": 13.711, "c": 3.863}, "sites": [["Hf", "2a", 0, 0, 0], ["Hf", "4i", 0, 0.3353, 0], ["Ti", "4j", 0, 0.171, 0.5], ["Al", "2c", 0.5, 0, 0.5]], "relaxed_in": "r²SCAN", "starting_structure": "a calculated one from the Alexandria database"}, "values": {"magnetic_order": "antiferromagnetic", "kind_of_order_is_decided_in_this_method": true, "net_moment_μB_per_formula_unit": 0.0, "site_moments_μB": {"Ti": [1.17, -1.17], "Al": [0.05, -0.05]}, "with_spin_orbit": {"sizes_of_spin_moments_μB": {"Ti": 1.15}}, "without_it_on_the_same_k_points": {"sizes_of_spin_moments_μB": {"Ti": 1.16}}, "list_of_orders": [{"order": "the ground state's order (spins opposed in all of the Ti–Ti pairs at 3.11 Å, all at 3.86 Å and none at 4.69 Å)", "energy_meV_per_magnetic_atom": -107}, {"order": "spins opposed in all of the Ti–Ti pairs at 3.11 Å, none at 3.86 Å and none at 4.69 Å", "energy_meV_per_magnetic_atom": -78}, {"order": "spins opposed in all of the Ti–Ti pairs at 3.11 Å, none at 3.86 Å and all at 4.69 Å", "energy_meV_per_magnetic_atom": -58}, {"order": "spins opposed in half of the Ti–Ti pairs at 3.11 Å, none at 3.86 Å and none at 4.69 Å (0.7 μB on Ti)", "energy_meV_per_magnetic_atom": -20}, {"order": "no moments", "energy_meV_per_magnetic_atom": 0}]}, "ground_state": {"method": "r²SCAN", "program": "dft", "energy_above_hull_meV_per_atom": 59}, "notes_on_the_results": {"notes": ["By their coarse meshes of k-points, the list's energies can be several meV off.", "Spins are opposed in all of the Ti–Ti pairs at 3.11 Å and in all at 3.86 Å.", "This is the lowest state found from 26 collinear starts. The list's distances and energies, per Ti, are from rougher runs with fewer k-points, on one structure close to the final one. With the two compared states relaxed and with the full k-points, this state lies 32 meV per Ti below the state without moments.", "This order's structure is far from that of the state with which it's compared, and no relaxation from it ended with parallel spins, so their difference needn't be a coupling of the spins."]}}